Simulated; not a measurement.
{"formula": "WO3", "space_group": "P2_1/c", "property": "Raman spectrum", "method": {"name": "harmonic modes at Γ, from force constants, Born charges and Raman tensors by perturbation theory in r²SCAN, with Placzek's formula for a powder's areas at 532 nm and 300 K, off resonance", "program": "The DFT code, with our own scripts for the modes, their symmetries and their areas", "known_error": "In our tests on 40 insulators, half of 110 measured Raman lines were met within 1.4%, and nine in ten within 7%; the line of largest area was the one that is measured strongest in 8 of 10 crystals (whose spectra we took from memory), and no efficiency was set against a measured one."}, "notes": ["Strongest means of largest area. Widths aren't calculated, and a narrow line may stand taller.", "The values leave out spin–orbit coupling.", "The remaining notes are on the crystal's structure and ground state.", "The gap in r²SCAN is typically 20 to 30% too narrow, by our tests."], "caution": "Some of these results are doubtful; see the notes after them.", "structure": {"cell": {"a": 5.285, "b": 5.193, "c": 7.741, "beta": 91.37}, "sites": [["W", "4e", 0.2458, 0.2351, 0.2139], ["O", "4e", 0.0394, 0.5371, 0.2827], ["O", "4e", 0.2482, 0.1848, 0.4941], ["O", "4e", 0.4688, 0.5314, 0.7173]], "relaxed_in": "r²SCAN", "starting_structure": "a calculated one from the Materials Project"}, "values": {"lines_allowed_by_symmetry": 24, "strongest_line_cm-1": 61, "strongest_line_percent_of_area": 16, "strongest_line_efficiency_1e-9_per_cm_per_sr": 3900, "total_efficiency_1e-9_per_cm_per_sr": 24000, "lines": [{"frequency_cm-1": 57, "symmetry": "Ag", "area_percent_of_strongest": 31, "kinetic_energy_and_motion": "W 73%, O 27%"}, {"frequency_cm-1": 61, "symmetry": "Bg", "area_percent_of_strongest": 100, "kinetic_energy_and_motion": "W 80%, O 20%"}, {"frequency_cm-1": 80, "symmetry": "Bg", "area_percent_of_strongest": 39, "kinetic_energy_and_motion": "O 88%"}, {"frequency_cm-1": 88, "symmetry": "Ag", "area_percent_of_strongest": 35, "kinetic_energy_and_motion": "O 60%, W 40%"}, {"frequency_cm-1": 201, "symmetry": "Bg", "area_percent_of_strongest": 32, "kinetic_energy_and_motion": "O 55%, W 45%"}, {"frequency_cm-1": 259, "symmetry": "Ag", "area_percent_of_strongest": 59, "kinetic_energy_and_motion": "O 94%"}, {"frequency_cm-1": 614, "symmetry": "Bg", "area_percent_of_strongest": 36, "kinetic_energy_and_motion": "O 99%; stretches W–O"}, {"frequency_cm-1": 648, "symmetry": "Ag", "area_percent_of_strongest": 73, "kinetic_energy_and_motion": "O 98%; stretches W–O"}, {"frequency_cm-1": 806, "symmetry": "Ag", "area_percent_of_strongest": 96, "kinetic_energy_and_motion": "O 95%; stretches W–O"}, {"frequency_cm-1": 1071, "symmetry": "Bg", "area_percent_of_strongest": "<1", "kinetic_energy_and_motion": "O 99%; stretches W–O"}], "other_lines_cm-1": [144, 168, 179, 194, 270, 299, 317, 374, 420, 427], "optical_modes_by_where_symmetry_allows_them": {"Raman": "12Ag + 12Bg", "infrared": "11Au + 10Bu"}, "mean_electronic_permittivity": 5.35}, "measured": ["Measured on WO3 (phase not stated): electronic permittivity 5 (298 K, evaporated film)."], "ground_state": {"method": "r²SCAN", "program": "dft", "energy_above_hull_meV_per_atom": 0, "magnetic_order": "none"}, "notes_on_the_results": {"notes": ["Of the 24 lines, 10 are described in full, and 4 of the highest aren't listed at all. What is described has about 81% of the area, and takes in the 8 strongest.", "The line at 806 cm⁻¹ is 96% as strong as the strongest, so a small error could make them change places.", "With a least direct gap of only 2.22 eV in r²SCAN, the Raman strengths are rough, and in our test a gap of 1.2 eV gave ZnO the wrong strongest line. They grow fast as a gap narrows, so any error in the gap shows in them, and a laser of 2.33 eV that is near the real gap, or above it, gives other strengths, by resonance.", "A separate calculation of its harmonic spectrum, by frozen waves, found no imaginary mode at its own wavevectors."]}, "run_times": {"this_property": ["r²SCAN DFPT Γ-point phonons, permittivity and Born charges with their ground state (16 atoms, 72 k-points, 288-point k-mesh for the field's response in a reduced basis): 8.7 min on 16 vCPUs (AMD EPYC).", "r²SCAN DFPT Raman tensors and χ⁽²⁾ with their ground state (16 atoms, 75 k-points, 144-point k-mesh for the field's response in a reduced basis): 7.7 min on 16 vCPUs (AMD EPYC).", "Together these used 4.4 vCPU-hours."]}}